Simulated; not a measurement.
{"material": "amorphous Al₆₈Hf₂₇La₅ oxide", "nominal_atomic_percent": {"Al": 25.81, "Hf": 10.25, "La": 1.9, "O": 62.05}, "how_its_cells_were_made": "The learned potential PET-MAD-S 1.6 cooled 6 melts of about 101 atoms (starting temperature 3800 to 4400 K) at 83 to 96 K/ps, with its pressure corrected to DFT's, to 45% of their starting temperature, and then to 300 K in a few ps. VASP, in r²SCAN+rVV10 without spin, then relaxed each glass's atoms and volume at 0 K. Springs kept the hot anions from pairing. So fast a quench leaves more disorder than a real glass has, and the composition may really crystallise or unmix.", "cell": "Number 1 of 6. One cell's values scatter about the glass's.", "atoms_in_the_cell": {"Al": 26, "Hf": 10, "La": 2, "O": 62}, "structure": {"method": "A learned potential's quench, last relaxed in r²SCAN+rVV10 by our DFT code.", "cubic_cell_side_angstrom": 10.436, "positions_angstrom": {"Al": [[4.19, 2.8, 7.16], [4.32, 10.41, 7.3], [2.84, 1.69, 9.75], [6.71, 4.31, 5.59], [4.24, 8.21, 9.16], [1.7, 9.56, 3.46], [3.24, 5.4, 8.61], [0.33, 6.59, 9.13], [4.14, 8.05, 4.96], [6.04, 5.92, 7.86], [2.94, 9.54, 1.06], [0.03, 2.76, 0.17], [1.35, 3.18, 5.47], [6.17, 9.31, 0.46], [9.04, 0.62, 1.36], [9.46, 10.38, 6.87], [3.81, 0.79, 4.09], [8.48, 5.33, 9.84], [2.14, 5.44, 1.1], [7.55, 3.86, 2.99], [9.88, 4.74, 2.06], [1.06, 6.11, 4.37], [4.45, 7.0, 1.77], [8.68, 6.73, 6.1], [9.24, 4.03, 7.22], [9.38, 2.11, 4.39]], "Hf": [[1.77, 2.43, 2.63], [6.46, 1.22, 5.3], [7.0, 6.79, 2.92], [7.43, 1.44, 8.99], [5.45, 1.5, 1.5], [0.33, 10.36, 9.42], [10.17, 7.77, 1.35], [6.94, 8.97, 7.16], [5.24, 4.19, 0.03], [8.72, 9.28, 4.25]], "La": [[1.42, 8.3, 6.74], [4.0, 4.86, 4.35]], "O": [[5.5, 5.47, 6.26], [2.63, 0.44, 2.6], [7.38, 7.05, 7.48], [4.99, 8.67, 6.41], [10.42, 6.52, 5.71], [3.68, 2.4, 0.77], [9.22, 1.47, 10.1], [6.48, 3.16, 1.79], [8.78, 0.64, 3.12], [1.55, 4.4, 4.2], [10.18, 3.18, 6.07], [3.26, 9.23, 8.13], [8.18, 2.86, 7.97], [8.56, 8.24, 2.51], [6.78, 5.11, 9.35], [1.01, 6.45, 0.3], [2.64, 6.91, 5.06], [1.8, 6.21, 8.12], [7.84, 7.3, 4.66], [0.26, 1.58, 1.53], [6.16, 0.53, 7.43], [5.93, 2.28, 9.96], [1.24, 2.33, 9.43], [4.43, 4.07, 8.41], [1.61, 8.67, 1.97], [7.19, 0.3, 0.78], [5.44, 5.55, 1.46], [7.55, 2.78, 4.55], [3.51, 2.55, 3.65], [8.44, 10.18, 8.29], [0.41, 8.38, 8.9], [3.76, 1.44, 8.26], [9.36, 3.42, 3.11], [5.9, 8.93, 9.18], [0.32, 9.24, 4.44], [6.46, 4.93, 3.93], [3.05, 6.05, 2.42], [9.07, 6.9, 10.31], [3.15, 9.47, 4.51], [9.82, 9.63, 0.65], [8.19, 4.99, 6.2], [9.36, 4.12, 0.36], [9.04, 8.71, 6.36], [0.18, 6.25, 2.81], [0.86, 1.83, 4.31], [8.18, 5.39, 2.14], [2.82, 3.48, 6.32], [4.64, 10.17, 0.89], [9.65, 5.29, 8.42], [5.69, 2.96, 6.18], [4.55, 6.62, 8.54], [6.1, 7.95, 1.49], [8.78, 0.87, 5.59], [0.62, 0.15, 7.42], [2.17, 0.07, 10.25], [3.64, 7.96, 0.4], [6.93, 9.69, 5.19], [3.29, 4.98, 10.33], [5.51, 0.87, 3.48], [4.27, 0.94, 5.8], [1.13, 4.01, 1.47], [4.98, 7.29, 3.61]]}}, "density": {"method": "The volume that VASP's r²SCAN+rVV10 gave after the learned potential's quench.", "known_error": "It was 4% from the measured density (root mean square) in 45 oxide glasses and dense films.", "g_per_cm3": 5.49}, "thermal_conductivity": {"method": "Calculated by the harmonic theory of Allen and Feldman, in r²SCAN+rVV10 without spin, by our plane-wave PAW DFT code. That relaxed the cell's atoms again at its volume, to 0.003 eV/Å, and found its force constants by perturbation theory, at 500 eV and Γ. They were interpolated to 4×4×4 wavevectors, with the long-ranged forces of the Born charges. A mode's diffusivity sums its couplings to the others by the heat flux, and we gave that sum's delta function a Gaussian's standard deviation of 1.4 meV, which is four spacings of the lower half of the modes. The modes have Bose–Einstein statistics, and the structure is frozen at every temperature. Anharmonicity, the long free paths of sound waves, any electrons' heat and a film's interfaces are left out.", "known_error": "It usually reads low, and it failed its check on films. For about 55 bulk oxide glasses at room temperature, it gave a median 0.8 of the measured value, and 0.65 to 1.1 for eight in ten. About a quarter of those were measured as diffusivities, which we multiplied by our own heat capacities. For 19 oxide and nitride films the median was 0.8 too, but that range was 0.5 to 1.6, and it predicted the changes between one laboratory's films no better than assuming none. In–Zn and In–Ga–Zn oxides read 0.45 to 0.75, and no oxide of Hf or Zr could be checked. Other temperatures are nearly unchecked, and the cold values can be much lower still, as Si₃N₄'s was at 100 K.", "at_300_k_w_per_m_k": 1.02, "along_x_y_and_z_at_300_k_w_per_m_k": [1.04, 0.993, 1.03], "by_temperature_w_per_m_k": {"100 K": 0.41, "150 K": 0.628, "200 K": 0.8, "250 K": 0.927, "300 K": 1.02, "400 K": 1.14, "500 K": 1.21, "600 K": 1.25}}, "dielectric_response": {"method": "Perturbation theory in r²SCAN+rVV10 by our DFT code, on a shifted 2×2×2 mesh, with the ions' part from the harmonic modes at Γ. One soft mode can dominate that part in a cell.", "known_error": "These weren't themselves checked against measurements. In 356 oxide cells both constants were a median 2% above those of a method in VASP, whose static constant erred by about 25% against measured oxides. That one was 1.6 to 1.8 times too high for five of nine films with much La or Zr, and only 0.4 to 0.6 of the four highest measured constants, those of Nb₂O₅, SrTa₂O₆, LaLuO₃ and a bismuth borate.", "electronic_dielectric_constant": 3.4, "static_dielectric_constant": 12.8, "mean_born_charges_e": {"Al": 2.87, "Hf": 4.64, "La": 4.04, "O": -2.08}}, "run_times": ["r²SCAN+rVV10 relaxation, perturbation theory with a field and Allen–Feldman sums in our DFT code (100 atoms): 463 s on 16 vCPUs (AMD EPYC)."]}